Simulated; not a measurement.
{"formula": "Y8GeTe3Se3", "space_group": "R-3m", "property": "relaxed structure and formation energy", "method": {"name": "r²SCAN+rVV10", "program": "dft"}, "notes": ["A learned potential took the relaxation's first steps, and DFT finished it. No distortion of lower symmetry was looked for, except any that an order of spins or orbitals brings, so the crystal may be unstable against one.", "The values with spin–orbit coupling rest on a further run, with no atom moved. All the others leave it out.", "The hull is built from a list of measured and predicted phases of these elements, in the same method. Most of those were relaxed by a learned potential and then loosely by DFT, which in a few left the potential's cell as it was.", "In our tests the cohesive energies of 22 transition metals missed by 0.4 eV per atom on average, and a compound carries its elements' errors in proportion.", "The states at the Fermi level are averaged over about 0.1 eV.", "A label such as Y1 counts that element's sites, in the structure's order.", "The formation energy is relative to hcp Y (ferromagnetic in r²SCAN+rVV10, unlike the real metal; the moments lower that metal by about 40 meV per Y atom), diamond Ge, trigonal Te and trigonal Se.", "Our list of phases has no other structure of this formula, so none was compared."], "structure": {"cell": {"a": 8.284, "c": 20.846}, "sites": [["Y", "6c", 0, 0, 0.261], ["Y", "18h", 0.1657, 0.8343, 0.0746], ["Ge", "3a", 0, 0, 0], ["Te", "9d", 0.5, 0, 0.5], ["Se", "9e", 0.5, 0, 0]], "relaxed_in": "r²SCAN+rVV10", "before_relaxation": {"source": "a calculated one from the Alexandria database", "space_group": "R-3m", "cell": {"a": 8.326, "c": 21.037}, "sites": [["Y", "6c", 0, 0, 0.2613], ["Y", "18h", 0.1656, 0.8344, 0.0743], ["Ge", "3a", 0, 0, 0], ["Te", "9d", 0.5, 0, 0.5], ["Se", "9e", 0.5, 0, 0]]}}, "values": {"formation_energy_eV_per_atom": -1.598, "energy_above_hull_meV_per_atom": 64, "cohesive_energy_eV_per_atom": 5.23, "band_gap_eV": 0.0, "states_at_fermi_level_per_eV_per_atom": 0.45, "unenhanced_sommerfeld_coefficient_mJ_per_K2_per_mol_of_atoms": 1.07, "density_g_per_cm3": 5.64, "volume_Å3_per_atom": 27.53, "magnetic_order": "none", "formation_energy_with_spin_orbit_eV_per_atom": -1.594, "band_gap_with_spin_orbit_eV": 0.0, "states_at_fermi_level_with_spin_orbit_per_eV_per_atom": 0.45, "dimensions_of_bonding": 3, "is_polar": false, "nearest_neighbours_Å": {"Y–Se": 2.83, "Y–Ge": 2.84, "Y–Te": 3.06}, "neighbours": {"Y1": "3 Se at 2.83 Å and 3 Te at 3.10 Å [YSe₃Te₃ octahedron, angles 84 to 94°]", "Y2": "1 Ge at 2.84 Å, 2 Se at 2.86 Å and 2 Te at 3.06 Å", "Ge": "6 Y at 2.84 Å [octahedron]", "Te": "6 Y (4 at 3.06 and 2 at 3.10 Å)", "Se": "6 Y (2 at 2.83 and 4 at 2.86 Å)"}, "shortest_distances_of_other_pairs_Å": {"Y–Y": 3.89}, "lowest_mixture_of_other_formulas": [{"formula": "Y2TeSe", "space_group": "P6_3/mmc", "share_of_atoms": 0.32, "formation_energy_eV_per_atom": -1.85, "structure_is_by_analogy": true}, {"formula": "Y4GeTe2Se", "space_group": "P2/m", "share_of_atoms": 0.32, "formation_energy_eV_per_atom": -1.668, "structure_is_from": "Alexandria"}, {"formula": "Y4GeSe3", "space_group": "I4/mmm", "share_of_atoms": 0.213, "formation_energy_eV_per_atom": -1.907, "structure_is_from": "Alexandria"}, {"formula": "Y8Te3", "space_group": "C2/m", "share_of_atoms": 0.147, "formation_energy_eV_per_atom": -0.882, "structure_is_from": "the Materials Project"}], "energy_above_that_mixture_meV_per_atom": 64}, "notes_on_the_results": {"notes": ["Through its 3 Te and 3 Se, Y1 shares edges with 12 Y, and corners with 6 Y (Y–Se/Te–Y 180°). Through its 2 Te and 2 Se, Y2 shares edges with 4 Y, and corners with 12 Y (Y–Se/Te–Y 85 to 180°). That count leaves out Ge.", "No lower state came from starting with parallel spins."], "on_the_method": {"known_error": "On compounds with a large volume per atom in our tests, it missed measured formation enthalpies by 0.06 eV per atom and volumes by 1.7% on average. Its competing phases and elements may have used any of our builds. Put on one zero, their energies agreed within 0.13 meV per atom in nine of ten, but about one magnetic run in fifty ended in another state."}}, "run_times": {"relaxation_and_ground_state": ["The learned potential PET-MAD, first guess at the structure, which DFT may not use (15 atoms): 13 s on 4 vCPUs (AMD EPYC).", "r²SCAN+rVV10 single point, 2 runs (15 atoms): 17 s (108 k-points, light settings) and 33 s (3×3×3 k-mesh, spin-polarised) on 4 vCPUs (Intel Xeon).", "r²SCAN+rVV10 single point, 3 runs (15 atoms): from 11 s (108 k-points, spin-polarised, light settings) to 15 s (6×6×6 k-mesh) on 16 vCPUs (Intel Xeon), summing to 38 s.", "r²SCAN+rVV10 relaxation (15 atoms, 98 k-points, 6 steps): 18 s on 16 vCPUs (Intel Xeon).", "r²SCAN+rVV10 single point with band energies (15 atoms, 5×5×5 k-mesh, bands at 65 k-points): 13 s on 16 vCPUs (Intel Xeon).", "r²SCAN+rVV10 single point with density of states (15 atoms, 4×4×4 k-mesh, 8×8×8 k-mesh for the density of states): 18 s on 16 vCPUs (Intel Xeon).", "r²SCAN+rVV10+SOC single point with density of states (15 atoms, 4×4×4 k-mesh, 8×8×8 k-mesh for the density of states): 46 s on 16 vCPUs (Intel Xeon).", "Together these used 40 vCPU-minutes."]}}